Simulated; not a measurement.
{"formula": "Na3TiP3O9N", "space_group": "P1", "property": "relaxed structure and formation energy", "method": {"name": "r²SCAN+U (U = 1.4 eV on Ti)", "program": "dft", "known_error": "On oxides and halides with a U in our tests, it missed measured formation enthalpies by 0.03 eV per atom and volumes by 1% on average. Its competing phases and elements may have used any of our builds. Put on one zero, their energies agreed within 0.13 meV per atom in nine of ten, but about one magnetic run in fifty ended in another state."}, "notes": ["A learned potential took the relaxation's first steps, and DFT finished it. No distortion of lower symmetry was looked for, except any that an order of spins or orbitals brings, so the crystal may be unstable against one.", "The hull is built from a list of measured and predicted phases of these elements, in the same method. Most of those were relaxed by a learned potential and then loosely by DFT, which in a few left the potential's cell as it was.", "The energies of the metals with a U, and of O₂, F₂ and Cl₂, each have a shift that is fitted to measured formation enthalpies.", "A label such as Na1 counts that element's sites, in the structure's order.", "In our tests on six oxides and oxyhalides of Ti or V with one d electron, the gap in r²SCAN with a U was 0.1 to 0.7 eV too narrow in three, but about 0.8 too wide in the three whose measured gaps are only 0.1 to 0.2 eV.", "r²SCAN+U can choose the wrong magnetic order, or give one to a crystal that really has none.", "A U can give moments to a compound with one d electron that really has none, as it does the metal SrVO₃, and VO₂, whose ions really pair.", "With a U, an order of the d orbitals can distort a crystal far more than it really does."], "caution": "Some of these results are doubtful; see the notes after them.", "values": {"formation_energy_eV_per_atom": -2.478, "energy_above_hull_meV_per_atom": 0, "band_gap_eV": 1.94, "gap_is_direct": true, "least_direct_gap_eV": 1.94, "density_g_per_cm3": 2.82, "volume_Å3_per_atom": 12.72, "magnetic_order": "ferromagnetic", "kind_of_order_is_decided_in_this_method": false, "net_moment_μB_per_formula_unit": 1.0, "dimensions_of_bonding": 3, "is_polar": true, "nearest_neighbours_Å": {"P–O": 1.5, "P–N": 1.72, "Ti–O": 1.98, "Na–O": 2.31}, "neighbours": {"Na1, Na2, Na7 and Na8": "6 O at 2.48 to 2.68 Å and 1 N at 3.20 to 3.23 Å", "Na3, Na6, Na9 and Na12": "6 O at 2.31 to 2.48 Å [NaO₆ octahedron, angles 68 to 102°]", "Na4, Na5, Na10 and Na11": "9 O (3 at 2.31 to 2.37 and 6 at 3.04 to 3.22 Å)", "Ti1, Ti2, Ti3 and Ti4": "6 O at 1.98 to 2.08 Å [TiO₆ octahedron, angles 86 to 96°]", "P1, P2, P3, P4, P5, P6, P7, P8, P9, P10, P11 and P12": "3 O at 1.50 to 1.54 Å and 1 N at 1.72 to 1.74 Å", "O1, O2, O3, O5, O6, O7, O10, O11, O14, O15, O16, O18, O19, O20, O21, O23, O24, O25, O29, O32, O33, O34 and O36": "1 P at 1.52 to 1.54 Å, 1 Ti at 1.99 to 2.08 Å (P–O–Ti 128 to 140°) and 2 Na (1 at 2.41 to 2.68 and 1 at 3.04 to 3.22 Å)", "O4, O8, O9, O12, O13, O17, O22, O26, O27, O30, O31 and O35": "1 P at 1.50 Å and 3 Na at 2.31 to 2.57 Å", "O28": "1 P at 1.54 Å, 1 Ti at 1.98 Å (P–O–Ti 140°) and 1 Na at 2.60 Å", "N1, N2, N3 and N4": "3 P at 1.72 to 1.74 Å and 2 Na at 3.19 to 3.23 Å"}, "shortest_distances_of_other_pairs_Å": {"Na–P": 3.0, "Na–Ti": 3.07, "Na–Na": 3.31}, "lowest_mixture_of_other_formulas": [{"formula": "Na4P2O7", "space_group": "P2_12_12_1", "share_of_atoms": 0.353, "formation_energy_eV_per_atom": -2.502, "structure_is_from": "the Materials Project"}, {"formula": "NaTiO(PO4)", "space_group": "P2_1/c", "share_of_atoms": 0.291, "formation_energy_eV_per_atom": -2.854, "structure_is_from": "the Materials Project"}, {"formula": "NaTiP2O7", "space_group": "P2_1/c", "share_of_atoms": 0.247, "formation_energy_eV_per_atom": -2.737, "structure_is_from": "the Materials Project"}, {"formula": "NaP4N7", "space_group": "C2/c", "share_of_atoms": 0.101, "formation_energy_eV_per_atom": -0.61, "structure_is_from": "the Materials Project"}, {"formula": "NaP15", "space_group": "P-1", "share_of_atoms": 0.008, "formation_energy_eV_per_atom": -0.115, "structure_is_from": "the Materials Project"}], "energy_above_that_mixture_meV_per_atom": -25}, "measured": ["Measured at 298 K, in space group P2_13: a = 9.498 Å (Zatovsky et al., Acta Crystallographica E, 2006; COD 2208068). The relaxed volume is 0.9% larger. The relaxed crystal is less symmetric than the measured one: its cell's shape differs by strains of up to 0.6%, and its atoms are displaced by up to 0.11 Å.", "Measured on Na3TiP3NO9 (P213): volume 12.60 Å³/atom (298 K, diffraction)."], "structure": {"cell": {"a": 9.471, "b": 9.537, "c": 9.575, "alpha": 89.87, "beta": 89.8, "gamma": 89.92}, "sites": [["Na", "1a", 0, 0, 0], ["Na", "1a", 0.0124, 0.4884, 0.4974], ["Na", "1a", 0.108, 0.6011, 0.1005], ["Na", "1a", 0.2058, 0.8002, 0.7988], ["Na", "1a", 0.3053, 0.2982, 0.1848], ["Na", "1a", 0.4023, 0.1006, 0.8837], ["Na", "1a", 0.4975, 0.9873, 0.4884], ["Na", "1a", 0.5097, 0.5021, 0.9897], ["Na", "1a", 0.6087, 0.3842, 0.3879], ["Na", "1a", 0.7059, 0.1874, 0.6834], ["Na", "1a", 0.8041, 0.6882, 0.3003], ["Na", "1a", 0.898, 0.8865, 0.5984], ["Ti", "1a", 0.0856, 0.0748, 0.4161], ["Ti", "1a", 0.424, 0.5747, 0.5721], ["Ti", "1a", 0.5865, 0.9143, 0.072], ["Ti", "1a", 0.9229, 0.4139, 0.9138], ["P", "1a", 0.092, 0.157, 0.7427], ["P", "1a", 0.1675, 0.747, 0.4027], ["P", "1a", 0.2516, 0.4051, 0.824], ["P", "1a", 0.2568, 0.9062, 0.1576], ["P", "1a", 0.3402, 0.2455, 0.5798], ["P", "1a", 0.4161, 0.6584, 0.2451], ["P", "1a", 0.5899, 0.8272, 0.744], ["P", "1a", 0.6704, 0.2418, 0.0821], ["P", "1a", 0.7536, 0.5792, 0.6577], ["P", "1a", 0.7553, 0.078, 0.3271], ["P", "1a", 0.8383, 0.741, 0.9024], ["P", "1a", 0.9178, 0.3253, 0.2415], ["O", "1a", 0.0005, 0.3663, 0.1113], ["O", "1a", 0.0098, 0.1147, 0.6123], ["O", "1a", 0.0229, 0.2615, 0.3467], ["O", "1a", 0.0482, 0.6865, 0.3191], ["O", "1a", 0.1175, 0.4823, 0.8701], ["O", "1a", 0.1284, 0.8808, 0.4826], ["O", "1a", 0.1543, 0.0136, 0.2183], ["O", "1a", 0.1789, 0.0405, 0.8051], ["O", "1a", 0.1914, 0.8235, 0.041], ["O", "1a", 0.2261, 0.6406, 0.5065], ["O", "1a", 0.2821, 0.1375, 0.4767], ["O", "1a", 0.3237, 0.3271, 0.9401], ["O", "1a", 0.332, 0.5411, 0.1819], ["O", "1a", 0.3507, 0.5152, 0.7588], ["O", "1a", 0.3757, 0.3778, 0.4981], ["O", "1a", 0.3922, 0.9833, 0.1146], ["O", "1a", 0.4595, 0.1849, 0.664], ["O", "1a", 0.4828, 0.7694, 0.6392], ["O", "1a", 0.4943, 0.6169, 0.3792], ["O", "1a", 0.5096, 0.8658, 0.8765], ["O", "1a", 0.5241, 0.7172, 0.1418], ["O", "1a", 0.5524, 0.3089, 0.1634], ["O", "1a", 0.6207, 0.5005, 0.6138], ["O", "1a", 0.6275, 0.1123, 0.9996], ["O", "1a", 0.6507, 0.9718, 0.2669], ["O", "1a", 0.6749, 0.9443, 0.6802], ["O", "1a", 0.6887, 0.1617, 0.443], ["O", "1a", 0.7353, 0.3474, 0.9781], ["O", "1a", 0.7738, 0.8465, 0.0063], ["O", "1a", 0.8213, 0.6626, 0.5419], ["O", "1a", 0.8352, 0.4422, 0.3081], ["O", "1a", 0.8565, 0.4712, 0.7186], ["O", "1a", 0.8809, 0.6112, 0.9856], ["O", "1a", 0.8886, 0.999, 0.3673], ["O", "1a", 0.9567, 0.8071, 0.8211], ["O", "1a", 0.9883, 0.2171, 0.8496], ["N", "1a", 0.2041, 0.2917, 0.6933], ["N", "1a", 0.3035, 0.7932, 0.291], ["N", "1a", 0.7044, 0.6922, 0.7906], ["N", "1a", 0.8036, 0.1924, 0.1939]], "relaxed_in": "r²SCAN+U (U = 1.4 eV on Ti)", "before_relaxation": {"source": "a measured one from the Crystallography Open Database", "space_group": "P2_13", "cell": {"a": 9.498}, "sites": [["Na", "4a", 0.0114, 0.0114, 0.0114], ["Na", "4a", 0.3923, 0.3923, 0.3923], ["Na", "4a", 0.8018, 0.8018, 0.8018], ["Ti", "4a", 0.5807, 0.5807, 0.5807], ["P", "12b", 0.0857, 0.2459, 0.3327], ["O", "12b", 0.0068, 0.1128, 0.3737], ["O", "12b", 0.0207, 0.8486, 0.23], ["O", "12b", 0.0498, 0.8319, 0.8115], ["N", "4a", 0.1985, 0.1985, 0.1985]]}}, "notes_on_the_results": {"notes": ["The lowest orders that were compared lie within 1 meV per magnetic atom of each other, so in this method the crystal would order only below about 10 K, if at all, unless other pairs of spins couple more strongly.", "The crystal's relaxation began in space group P2_13 with 68 atoms in the primitive cell, and didn't keep that symmetry.", "Through its 6 to 9 O and 0 to 1 N, each Na shares faces with 0 to 1 Na and 0 to 1 Ti, edges with 0 to 3 Na and 0 to 3 P, and corners with 3 to 6 Na, 0 to 3 Ti and 3 to 6 P. Through its 6 O, each Ti shares faces with 2 Na, and corners with 6 Na and 6 P. Through its 3 O and 1 N, each P shares edges with 2 Na, and corners with 4 Na, 2 Ti and 2 P (P–N–P 115 to 116°).", "The formation energy is relative to bcc Na, Ti's fitted energy, black P (measured enthalpies usually start from red P or else from white P, which lies higher), O₂'s fitted energy and N₂ molecules.", "No other structure of this formula was found to lie lower.", "The magnetic order is undecided, since the lowest states are too close to rank with confidence.", "The gap depends on the order: in r²SCAN+U and on the same k-points, another state, with opposed spins and no net moment, has a gap that is 0.05 eV wider.", "Occupations of the d shells' natural orbitals, out of 1 for each spin, with U = 1.4 eV on Ti: Ti1, majority 0.99, 0.22, 0.19, 0.10 × 2 and minority 0.20, 0.18, 0.09 × 2, 0.06; Ti2, majority 0.99, 0.22, 0.19, 0.10 × 2 and minority 0.20, 0.18, 0.09 × 2, 0.06; Ti3, majority 0.99, 0.22, 0.19, 0.10 × 2 and minority 0.20, 0.18, 0.09 × 2, 0.06; Ti4, majority 0.99, 0.22, 0.18, 0.10 × 2 and minority 0.20, 0.18, 0.09 × 2, 0.06.", "The electrons with a U may settle in several states, and this is the lowest that a search found in this cell. The orbitals with a U have less symmetry than the starting structure, and the atoms were free to follow.", "The band gap is direct, at Γ. Both edges of the gap belong to the majority spin. The conduction bands are as low at the zone-boundary point k = (0, 0, 0.5), to within 0.01 eV. Here k is in the reciprocal axes of the conventional cell."]}, "run_times": {"relaxation_and_ground_state": ["The learned potential PET-MAD, first guess at the structure, which DFT may not use (68 atoms): 30 s on 4 vCPUs (AMD EPYC).", "r²SCAN+U single point, 45 runs: from 21 s to 1.9 min (both of those: 68 atoms, 3×3×3 k-mesh, spin-polarised) on 16 vCPUs, summing to 55 min.", "r²SCAN+U search for the lowest filling of the orbitals, 3 runs (68 atoms, 4 k-points, spin-polarised, light settings): 52 s to 9.9 min each on 16 vCPUs (AMD EPYC), summing to 15 min.", "r²SCAN+U relaxation, 6 runs (spin-polarised): from 3.5 min (68 atoms, 48 k-points, 2 steps) to 10 min (68 atoms, 3×3×3 k-mesh, 17 steps) on 16 vCPUs (AMD EPYC), summing to 39 min.", "r²SCAN+U single point with band energies, 2 runs (68 atoms, 48 k-points, spin-polarised): 3.1 min (bands at 29 k-points) and 4.8 min (bands at 78 k-points) on 16 vCPUs (AMD EPYC).", "Together these used 31 vCPU-hours."]}}